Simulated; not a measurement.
{"fragment": "Rh(cod)Cp", "formula": "RhC13H17", "covered_by": "NH*, 6 in the cell, or 3.8 a nm²", "abbreviations": {"cod": "1,5-cyclooctadiene, C8H12", "Cp": "cyclopentadienyl, C5H5"}, "face": "Rh(111)", "about": "Part of a network of reactions for the thermal atomic layer deposition of Rh on itself. The slab was cut from the crystal at rev-vdW-DF2's lattice (a = 3.811 Å), and is 6.6 Å thick, with its lowest 50% of atoms held. In rev-vdW-DF2's tests of this slab with Cl, CO and an adatom, a finer k-mesh than the energies' moved an energy of adsorption by up to 0.01 eV (0.6%), a wider cell (where the site was the same) by 0.04 eV (2.1%), and more held layers by 0.06 eV (3.0%), where the percentages are of those energies' mean size. The clean slab has no moment in rev-vdW-DF2, but r²SCAN+rVV10 has a magnetic state that is 3 meV an atom lower, which isn't used.", "method": "Plane-wave PAW DFT in our DFT code. rev-vdW-DF2 made the structures and vibrations, from starts that learned potentials proposed, and r²SCAN+rVV10, optB88-vdW and RPBE are single points on those structures. optB88-vdW is close kin to rev-vdW-DF2, so their agreement shows little. RPBE has no dispersion, so it binds large fragments too weakly, to the slab and to each other. A star marks what is adsorbed. Energies are electronic, with no zero-point energy unless they say so. PET-MAD ran with D3 dispersion. The slab is Rh100, with its lowest 50 atoms held, in a cell of 1.57 nm² by 27.5 Å, with a dipole correction. Its k-mesh is 2×2 shifted for structures and 3×3 for energies, which are extrapolated from a Gaussian smearing of 0.2 eV. Each energy had a search for lower electronic states. rev-vdW-DF2's also tested for a magnet, and the other methods have spin only where it found one. In a bond or a structure the slab's atoms are marked (s) and the layer's (l), and z is from the slab's highest atom under the layer alone. Atoms count as bonded within 1.22 times the sum of their covalent radii plus 0.1 Å, and hollows of different stacking aren't told apart. Wavenumbers are with the slab held still, so by the reduced mass the stretch of a bond to one of its atoms is too low, by up to about half where that atom is much the lighter. The layer is held still too, so the stretch of a heavy atom's bond to one of its light atoms can be several times too low. The layer's copies are spectators, and whatever the equation names is added to them. Every structure has that same count, which stay whole on the slab but are arranged anew, and its energy is taken against the layer alone, as its own search arranged it, which needn't be the lowest way. What is added can squeeze the spectators into the rest of a small cell, which can cost more than on a wide face at this coverage. Only a metal atom that is added, bare or in a complex, may bond to spectators, and not if one of its ligands is their like. Any other bond to one counts as another species, and so as another step. Whether such a layer would form, or last at a process's temperature, isn't tested here.", "the_layer_alone_in_rev-vdW-DF2": {"copies_by_their_bonds": {"N to 3 Rh": 6}}, "known_errors": ["Against 9 binding energies of H, O and small molecules on Ru, Rh and Ir, derived from measurements, the mean absolute error was 0.33 eV (29% of the mean size) in rev-vdW-DF2, 0.49 (43%) in r²SCAN+rVV10, 0.33 (29%) in optB88-vdW and 0.29 (25%) in RPBE. In rev-vdW-DF2, all of them were too strong. RPBE's error is mostly that of NH₃ and two alkanes, which it binds too weakly or not at all. In rev-vdW-DF2, 7 differences between them of over 0.2 eV (0.61 on average) were 25% off, and 100% had the right sign. So rev-vdW-DF2 missed our pass mark (0.2 eV and 25%, with differences under 50% off and 85% right in sign). Trends between faces are barely tested. No measured case had a halogen, a precursor or a large ligand, or was on Mo or a compound.", "In all 26 whole reactions that were checked against tabulated enthalpies (of metal halides, carbonyls and RuO₄), all four methods put the way from the gaseous precursor to the film too far uphill, by a mean 1.6 to 1.9 eV a molecule (47% to 57% of the mean size). Their spread doesn't show this error, and how it's shared among the steps is unknown.", "That check is of clean faces. Among spectators only two values were checked, water's binding among O on Ru and CO's barrier to burning among O on Rh (with 0.44 of a layer, against the measured 0.5), and the mean absolute error was 0.18 eV (20% of the mean size) in rev-vdW-DF2, 0.33 (37%) in r²SCAN+rVV10, 0.18 (21%) in optB88-vdW and 0.27 (30%) in RPBE. These are too few for a pass.", "A lower arrangement may exist. A fragment that is no step's reactant has seldom had such a start.", "Of 161 random states and tops on covered faces, a search twice as long from another seed found one lower by over 0.1 eV for 29 (18%), by 1.12 eV at most, and only a higher one for 25. It found one for 1 of the 2 that had none.", "In 14 random cases with no spin in the narrower cells, VASP's r²SCAN+rVV10 gave the saddles' heights over their two ends within 0.008 eV of this program's on average (1.0% of their mean size), and 0.04 eV at worst."], "search": "The learned potential PET-MAD relaxed 56 starts, and then 32 changes to the lowest. The starts brought the free molecule down onto the layer or into a hole in it, or took its poses from the clean face, so a lower form may lie behind a barrier. Another learned potential relaxed the lowest again. DFT relaxed 5 of the proposed structures.", "reaction": "Rh(cod)Cp(g) → Rh(cod)(Cp)*", "its_energy_eV": {"covered": {"rev-vdW-DF2": -1.0, "r²SCAN+rVV10": -1.23, "optB88-vdW": -1.19, "RPBE": 0.29, "range": "1.52 eV, 164% of their mean size (0.23 eV without RPBE)", "signs": "differ, but only by RPBE's"}, "clean": {"rev-vdW-DF2": -1.54, "r²SCAN+rVV10": -1.93, "optB88-vdW": -1.51, "RPBE": 0.18}}, "rise_from_the_clean_face_eV": {"rev-vdW-DF2": 0.54, "r²SCAN+rVV10": 0.7, "optB88-vdW": 0.31, "RPBE": 0.11, "range": "0.59 eV, 142% of their mean size (0.39 eV without RPBE)", "signs": "agree"}, "in_rev-vdW-DF2": {"bonded": "no bond to the slab", "bonded_on_the_clean_face": "C to 1 Rh (×5)", "bonds_to_the_slab_Å": "none, and the nearest contact is 2.49 Å", "own_bonds_Å": {"Rh1–C2": 2.12, "Rh1–C4": 2.15, "C2–C4": 1.42, "C4–C6": 1.52, "C6–C9": 1.54, "Rh1–C12": 2.12, "C9–C12": 1.51, "Rh1–C14": 2.12, "C12–C14": 1.43, "C14–C16": 1.52, "C2–C19": 1.52, "C16–C19": 1.54, "Rh1–C22": 2.29, "Rh1–C24": 2.29, "C22–C24": 1.42, "Rh1–C26": 2.21, "C24–C26": 1.44, "Rh1–C28": 2.28, "C26–C28": 1.44, "Rh1–C30": 2.29, "C22–C30": 1.44, "C28–C30": 1.42}, "bader_charge_e": 0.01, "bader_charges_e": {"Rh1": 0.47, "C2": -0.08, "C4": -0.11, "C6": 0.03, "C9": 0.04, "C12": -0.08, "C14": -0.09, "C16": 0.05, "C19": 0.06, "C22": -0.11, "C24": -0.11, "C26": -0.11, "C28": -0.09, "C30": -0.09}, "work_function_eV": {"the_layer_alone": 4.21, "with_it": 3.97}, "wavenumbers_cm-1": "25 27 38 48 62 63 71 113 133 173 198 244 263 291 310 325 348 385 388 467 479 506 567 583 587 679 689 763 775 791 800 808 814 815 823 828 856 872 877 880 890 956 958 976 981 986 994 997 1036 1040 1057 1072 1102 1136 1154 1164 1189 1210 1224 1239 1273 1283 1307 1312 1328 1341 1344 1344 1391 1409 1416 1418 1425 1438 1439 1457 2802 2859 2884 2916 2939 2947 2951 2964 2979 3002 3004 3023 3075 3100 3124 3134 3155", "to_the_nearest_spectators_Å": ["H5–H(l) 2.47", "Rh1–H(l) 2.51", "H10–H(l) 2.62"], "structure_Å": "Rh1 0.00 0.00 4.64; C2 2.04 -0.55 4.86; H3 2.12 -1.64 4.80; C4 1.89 0.14 3.62; H5 1.85 -0.48 2.71; C6 2.37 1.56 3.39; H7 2.70 1.66 2.33; H8 3.28 1.75 3.99; C9 1.28 2.61 3.68; H10 1.72 3.56 4.03; H11 0.75 2.85 2.74; C12 0.26 2.11 4.68; H13 -0.72 2.59 4.60; C14 0.61 1.55 5.95; H15 -0.14 1.63 6.74; C16 2.05 1.44 6.42; H17 2.66 2.24 5.96; H18 2.10 1.62 7.51; C19 2.64 0.06 6.11; H20 3.75 0.10 6.03; H21 2.43 -0.62 6.95; C22 -1.23 -1.60 3.54; H23 -0.93 -2.06 2.60; C24 -2.03 -0.43 3.68; H25 -2.45 0.16 2.86; C26 -2.16 -0.16 5.08; H27 -2.72 0.67 5.52; C28 -1.52 -1.22 5.81; H29 -1.48 -1.32 6.89; C30 -0.92 -2.08 4.86; H31 -0.33 -2.97 5.08; H(l) 3.92 -1.72 2.19; H(l) -0.13 0.57 2.19; H(l) 2.54 5.24 2.20"}, "notes": ["Rh(cod)(Cp)* is bound differently on the clean face (C to 1 Rh (×5)), so the two faces' values are of unlike states."], "run_times": ["a search for a fragment's layers with the learned potential PET-MAD (162 atoms): 2,649 s on 16 vCPUs (AMD EPYC).", "anneals by molecular dynamics, and relaxations with a learned potential, and not DFT (112 atoms): 134 s on one shared H100.", "relaxations with a learned potential, and not DFT, 2 runs (112 to 143 atoms): 1 to 3 s each on one shared H100.", "rev-vdW-DF2 relaxation of a slab in our DFT code, 9 runs (112 to 143 atoms): 78 to 1,885 s each on 16 vCPUs (AMD EPYC, Intel Xeon).", "rev-vdW-DF2 single point on a slab in our DFT code, with a search for lower electronic states, 5 runs (112 to 143 atoms): 47 to 1,335 s each on 16 vCPUs (AMD EPYC, Intel Xeon).", "a search for a fragment's poses with the learned potential PET-MAD (131 atoms): 1,422 s on 16 vCPUs (AMD EPYC).", "a search for a fragment's poses among spectators with the learned potential PET-MAD (143 atoms): 599 s on 16 vCPUs (Intel Xeon).", "r²SCAN+rVV10 single point on a slab in our DFT code, with a search for lower electronic states, 2 runs (112 to 143 atoms): 288 to 979 s each on 16 vCPUs (AMD EPYC, Intel Xeon).", "optB88-vdW single point on a slab in our DFT code, with a search for lower electronic states, 2 runs (112 to 143 atoms): 104 to 263 s each on 16 vCPUs (AMD EPYC, Intel Xeon).", "RPBE single point on a slab in our DFT code, with a search for lower electronic states, 2 runs (112 to 143 atoms): 91 to 139 s each on 16 vCPUs (AMD EPYC, Intel Xeon).", "rev-vdW-DF2 force constants of an adsorbate by finite differences in our DFT code, 6 runs (143 atoms): 1,280 to 4,083 s each on 16 vCPUs (AMD EPYC, Intel Xeon)."]}